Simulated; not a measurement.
{"material": "amorphous Mg₀.₇Ta₀.₃O₁.₄₅ on Ge", "family": "amorphous insulators on silicon, germanium and other cubic channels", "design": {"channel": "Ge", "host": "Mg", "guest": "Ta", "share": 0.3, "nitrogen": 0}, "what": "one periodic stack of amorphous Mg₀.₇Ta₀.₃O₁.₄₅ and Ge(001), with two interfaces", "formula": "Mg42Ta18Ge88O103", "method": "A stack is periodic, with two abrupt interfaces on Ge(001), and has no native oxide, interlayer, hydrogen or fixed charge. The insulator has just enough extra anions to take the electrons of the faces' cut bonds. The insulator was melted and quenched between the faces by the learned potential PET-MAD, with every mass set to 25 u, under restraints that keep the channel whole, its back bonds free of anions, the anions apart and the film unpolarised. Then r²SCAN relaxed it for up to about eight steps at one k-point, with the channel's inner planes held, and lined up the two sides by the potentials at their atoms. The insulator's edges are medians over 6 cells of the glass alone, which PET-MAD quenched and r²SCAN relaxed. They are from PBE0 with 1/ε∞ of exact exchange, in one snapshot of PET-MAD's zero-point and 300 K vibrations. The channel's edges are HSE06's at r²SCAN's lattice, with the valence edge raised as spin–orbit coupling raises r²SCAN's. The code is our DFT code, but for the channel's lattice and spin–orbit shift and the glass's ε∞, which are VASP's.", "check_against_measurements": {"summary": "This method failed its check, against internal photoemission from one group on 12 channels and photoemission from seven groups on silicon. Between channels, a change in the insulator's conduction edge over the channel's valence edge was 0.68 eV off (root mean square), where 0.5 was allowed and predicting no change gives 0.70. A change of insulator was 0.69 eV off for electrons, against 0.64, and 0.87 for holes, against 0.92. Without silica, both were about twice as far off as predicting no change. Against internal photoemission, the conduction edges of insulators other than silica lay 0.5 eV too low on silicon, on average, and 0.5 eV too high on germanium. Barriers for holes were 0.7 eV too high on average, and Al₂O₃'s and HfO₂'s on silicon 0.9 to 2.3 eV too high. Nine of the alloy channels weren't compared, SiGe among them. The channel's gap, which the barrier for electrons subtracts, is unchecked, as are the density, the permittivity and the bonds.", "properties": {}}, "caveats": ["The potential feels no long-range field, and it sets where the ions near the interface end up, and so the interface's dipole. Melting eight pairs again in r²SCAN moved their mean barriers by up to 0.7 eV, and the standard errors leave that out.", "A stack has a gap if r²SCAN gives it over 0.3 eV at its one k-point. The others are averaged in, and the mean is unsound if they are the majority.", "By our own rule, a cell is partly crystallised if its cations' strongest Bragg peak is over half a perfect crystal's. Glassy ones have 0.15 to 0.4 of it, and some lie between.", "The hybrid's gaps of these glasses can miss those of real films by about 2 eV either way. Silica's is 9.9 eV against a measured 8.9 (Afanas'ev and Stesmans, 2000)."], "this_stack": {"electron_barrier_ev": 2.569, "hole_barrier_ev": 3.056, "r2scan_gap_at_one_k_point_ev": 0.844}, "mean_of_all_stacks": {"electron_barrier_ev": 2.639, "hole_barrier_ev": 2.986, "percent_with_a_gap": 90.0}, "partly_crystallised": false, "strongest_bragg_peak_of_the_cations": 0.207, "mean_atom_of_the_channel_faces": {"bonds_to_insulator_anions": 2.062, "bonds_to_insulator_cations": 0.125, "bonds_along_the_face": 0.0, "share_with_under_four_bonds": 0.0}, "largest_force_left_ev_angstrom": 0.189, "quench_ps": 13.8, "structure_from_learned_potential": {"lattice_angstrom": [[11.361, 0.0, 0.0], [0.0, 11.361, 0.0], [0.0, 0.0, 32.512]], "sites_fractional": [["Ge", 0.9756, 0.9794, 0.4297], ["Ge", 0.2734, 0.2629, 0.4469], ["Ge", 0.0172, 0.5296, 0.4399], ["Ge", 0.2405, 0.7167, 0.4363], ["Ge", 0.5184, 0.9994, 0.449], ["Ge", 0.7197, 0.2202, 0.435], ["Ge", 0.4808, 0.4791, 0.4371], ["Ge", 0.7711, 0.7778, 0.4312], ["Ge", 0.1271, 0.3731, 0.4005], ["Ge", 0.3731, 0.1146, 0.4014], ["Ge", 0.1281, 0.864, 0.3943], ["Ge", 0.3688, 0.6088, 0.3906], ["Ge", 0.6225, 0.3725, 0.3936], ["Ge", 0.8635, 0.1201, 0.3901], ["Ge", 0.619, 0.8809, 0.3935], ["Ge", 0.883, 0.6299, 0.3915], ["Ge", 0.0001, 0.2514, 0.3527], ["Ge", 0.2496, 0.9984, 0.3528], ["Ge", 0.0033, 0.7514, 0.3479], ["Ge", 0.2415, 0.4897, 0.3491], ["Ge", 0.4946, 0.2443, 0.3521], ["Ge", 0.7431, 0.9969, 0.3473], ["Ge", 0.4963, 0.7463, 0.3513], ["Ge", 0.7505, 0.5004, 0.3512], ["Ge", 0.125, 0.125, 0.3058], ["Ge", 0.375, 0.375, 0.3058], ["Ge", 0.125, 0.625, 0.3058], ["Ge", 0.375, 0.875, 0.3058], ["Ge", 0.625, 0.125, 0.3058], ["Ge", 0.875, 0.375, 0.3058], ["Ge", 0.625, 0.625, 0.3058], ["Ge", 0.875, 0.875, 0.3058], ["Ge", 0.0, 0.0, 0.2621], ["Ge", 0.25, 0.25, 0.2621], ["Ge", 0.0, 0.5, 0.2621], ["Ge", 0.25, 0.75, 0.2621], ["Ge", 0.5, 0.0, 0.2621], ["Ge", 0.75, 0.25, 0.2621], ["Ge", 0.5, 0.5, 0.2621], ["Ge", 0.75, 0.75, 0.2621], ["Ge", 0.125, 0.375, 0.2184], ["Ge", 0.375, 0.125, 0.2184], ["Ge", 0.125, 0.875, 0.2184], ["Ge", 0.375, 0.625, 0.2184], ["Ge", 0.625, 0.375, 0.2184], ["Ge", 0.875, 0.125, 0.2184], ["Ge", 0.625, 0.875, 0.2184], ["Ge", 0.875, 0.625, 0.2184], ["Ge", 0.0, 0.25, 0.1747], ["Ge", 0.25, 0.0, 0.1747], ["Ge", 0.0, 0.75, 0.1747], ["Ge", 0.25, 0.5, 0.1747], ["Ge", 0.5, 0.25, 0.1747], ["Ge", 0.75, 0.0, 0.1747], ["Ge", 0.5, 0.75, 0.1747], ["Ge", 0.75, 0.5, 0.1747], ["Ge", 0.125, 0.125, 0.131], ["Ge", 0.375, 0.375, 0.131], ["Ge", 0.125, 0.625, 0.131], ["Ge", 0.375, 0.875, 0.131], ["Ge", 0.625, 0.125, 0.131], ["Ge", 0.875, 0.375, 0.131], ["Ge", 0.625, 0.625, 0.131], ["Ge", 0.875, 0.875, 0.131], ["Ge", 0.0052, 0.9959, 0.0874], ["Ge", 0.2528, 0.249, 0.0835], ["Ge", 0.0008, 0.501, 0.0885], ["Ge", 0.2582, 0.7439, 0.0892], ["Ge", 0.5024, 0.9983, 0.0845], ["Ge", 0.7592, 0.2422, 0.0877], ["Ge", 0.5015, 0.5001, 0.0878], ["Ge", 0.7519, 0.7479, 0.083], ["Ge", 0.1355, 0.3963, 0.0441], ["Ge", 0.3768, 0.117, 0.0367], ["Ge", 0.1295, 0.8642, 0.0474], ["Ge", 0.4044, 0.6483, 0.0454], ["Ge", 0.6323, 0.3724, 0.0483], ["Ge", 0.8961, 0.1268, 0.0427], ["Ge", 0.634, 0.8817, 0.0374], ["Ge", 0.879, 0.6118, 0.0403], ["Ge", 0.0057, 0.2767, 0.0015], ["Ge", 0.2621, 0.9575, 0.9976], ["Ge", 0.0314, 0.7193, 0.0017], ["Ge", 0.265, 0.5379, 0.0044], ["Ge", 0.5324, 0.2373, 0.0014], ["Ge", 0.758, 0.028, 0.9957], ["Ge", 0.4977, 0.7889, 0.9862], ["Ge", 0.7745, 0.4578, 0.9996], ["O", 0.8852, 0.1262, 0.6337], ["O", 0.561, 0.8662, 0.9414], ["Ta", 0.0785, 0.1063, 0.5196], ["Mg", 0.0217, 0.643, 0.7415], ["Mg", 0.6261, 0.6893, 0.6056], ["Ta", 0.7795, 0.7557, 0.704], ["O", 0.1745, 0.7548, 0.551], ["O", 0.7555, 0.4898, 0.8327], ["O", 0.8658, 0.8898, 0.4585], ["O", 0.2447, 0.455, 0.5009], ["Mg", 0.5298, 0.7207, 0.4944], ["Mg", 0.08, 0.5443, 0.8653], ["O", 0.1179, 0.6403, 0.4597], ["Mg", 0.6379, 0.2048, 0.5228], ["O", 0.3752, 0.899, 0.5707], ["O", 0.7397, 0.2557, 0.6967], ["Ta", 0.8369, 0.3414, 0.828], ["O", 0.5493, 0.3384, 0.5458], ["O", 0.6313, 0.7803, 0.724], ["Ta", 0.5761, 0.7201, 0.9029], ["Mg", 0.8323, 0.6448, 0.8236], ["O", 0.3159, 0.3403, 0.5682], ["O", 0.9899, 0.6868, 0.6064], ["Mg", 0.6363, 0.1369, 0.8286], ["Mg", 0.778, 0.5012, 0.8987], ["Mg", 0.8635, 0.3037, 0.6534], ["O", 0.7019, 0.9697, 0.8447], ["O", 0.688, 0.7342, 0.8084], ["Mg", 0.5818, 0.443, 0.8422], ["O", 0.9638, 0.8816, 0.8659], ["O", 0.044, 0.2876, 0.6493], ["O", 0.9277, 0.4982, 0.4818], ["Mg", 0.1418, 0.1032, 0.9258], ["O", 0.5001, 0.5487, 0.4847], ["Mg", 0.5121, 0.475, 0.941], ["O", 0.4009, 0.8846, 0.705], ["Mg", 0.6759, 0.961, 0.9065], ["O", 0.5932, 0.5575, 0.8883], ["O", 0.0813, 0.4947, 0.5601], ["O", 0.086, 0.9054, 0.7157], ["O", 0.4907, 0.2233, 0.7379], ["O", 0.6262, 0.3022, 0.8022], ["O", 0.5807, 0.5264, 0.6013], ["Mg", 0.2507, 0.9023, 0.7412], ["Mg", 0.5818, 0.664, 0.7666], ["O", 0.4375, 0.4457, 0.8051], ["O", 0.1922, 0.0996, 0.6621], ["O", 0.1811, 0.9828, 0.5307], ["O", 0.9984, 0.3834, 0.8324], ["Ta", 0.2902, 0.5754, 0.7667], ["Mg", 0.7376, 0.2125, 0.9302], ["Mg", 0.8147, 0.0966, 0.578], ["O", 0.5413, 0.8435, 0.6234], ["O", 0.3068, 0.1845, 0.9185], ["O", 0.7298, 0.7791, 0.8979], ["Ta", 0.4562, 0.2091, 0.8951], ["Mg", 0.3977, 0.4598, 0.672], ["O", 0.6104, 0.2748, 0.6221], ["O", 0.1073, 0.4928, 0.7443], ["Mg", 0.1895, 0.658, 0.674], ["O", 0.3205, 0.0634, 0.7486], ["O", 0.1585, 0.2794, 0.7254], ["O", 0.3468, 0.8316, 0.9804], ["O", 0.2111, 0.5384, 0.816], ["O", 0.2228, 0.2773, 0.8169], ["O", 0.6354, 0.5041, 0.7579], ["Mg", 0.3067, 0.4118, 0.8454], ["Ta", 0.6815, 0.4077, 0.5834], ["O", 0.6684, 0.0563, 0.7676], ["Mg", 0.2045, 0.8945, 0.59], ["O", 0.8757, 0.3461, 0.9784], ["O", 0.7854, 0.326, 0.8869], ["O", 0.4152, 0.6431, 0.669], ["O", 0.146, 0.7292, 0.8756], ["Ta", 0.9563, 0.9613, 0.7446], ["O", 0.4686, 0.7794, 0.8674], ["O", 0.2289, 0.2179, 0.497], ["Ta", 0.4085, 0.8003, 0.6572], ["O", 0.7709, 0.2535, 0.5607], ["O", 0.5971, 0.074, 0.6826], ["Mg", 0.9007, 0.7627, 0.9055], ["Mg", 0.9337, 0.0492, 0.8478], ["O", 0.1054, 0.2386, 0.9621], ["Mg", 0.8451, 0.8891, 0.5239], ["O", 0.2286, 0.8605, 0.8047], ["Mg", 0.2344, 0.3423, 0.9391], ["O", 0.5034, 0.6565, 0.9544], ["O", 0.7626, 0.486, 0.5406], ["O", 0.7186, 0.9546, 0.561], ["O", 0.001, 0.7054, 0.8002], ["Mg", 0.0153, 0.8383, 0.6575], ["O", 0.8254, 0.8659, 0.7613], ["O", 0.8221, 0.1707, 0.8225], ["O", 0.932, 0.4452, 0.69], ["O", 0.0546, 0.075, 0.4621], ["O", 0.9977, 0.781, 0.9538], ["Ta", 0.5211, 0.3819, 0.7586], ["O", 0.2478, 0.7988, 0.641], ["O", 0.5192, 0.2952, 0.9507], ["Mg", 0.804, 0.6064, 0.5036], ["Ta", 0.1757, 0.3633, 0.5387], ["O", 0.1849, 0.9569, 0.95], ["O", 0.1613, 0.641, 0.9786], ["O", 0.915, 0.7255, 0.5262], ["O", 0.0516, 0.1293, 0.8782], ["Ta", 0.0683, 0.121, 0.6281], ["O", 0.7973, 0.0317, 0.9428], ["O", 0.2161, 0.6932, 0.7348], ["O", 0.8611, 0.8994, 0.6854], ["Mg", 0.1693, 0.7846, 0.934], ["O", 0.6994, 0.7113, 0.4729], ["Mg", 0.7801, 0.0695, 0.6798], ["O", 0.1275, 0.1718, 0.5774], ["Ta", 0.0445, 0.659, 0.5552], ["O", 0.6167, 0.1185, 0.463], ["Mg", 0.4997, 0.0254, 0.736], ["O", 0.1794, 0.4151, 0.8894], ["O", 0.2125, 0.486, 0.6644], ["O", 0.4074, 0.3474, 0.4581], ["O", 0.5099, 0.9041, 0.7871], ["O", 0.4021, 0.2584, 0.6589], ["O", 0.6085, 0.1316, 0.8973], ["O", 0.4149, 0.6735, 0.7818], ["O", 0.0578, 0.9547, 0.616], ["O", 0.9136, 0.606, 0.8794], ["O", 0.4447, 0.1443, 0.8416], ["O", 0.7631, 0.2774, 0.4809], ["Mg", 0.455, 0.2419, 0.5884], ["Ta", 0.0829, 0.8167, 0.8313], ["Mg", 0.107, 0.2776, 0.8624], ["Mg", 0.8693, 0.3541, 0.5186], ["O", 0.8085, 0.438, 0.6215], ["Mg", 0.3203, 0.1494, 0.7994], ["O", 0.453, 0.3681, 0.8807], ["O", 0.7013, 0.4954, 0.9546], ["O", 0.5832, 0.7581, 0.5501], ["Mg", 0.9008, 0.5766, 0.6457], ["Mg", 0.392, 0.8128, 0.8168], ["O", 0.5289, 0.0938, 0.561], ["Ta", 0.6733, 0.8992, 0.7944], ["Mg", 0.7742, 0.1967, 0.7565], ["Ta", 0.0963, 0.3969, 0.6916], ["O", 0.0281, 0.2806, 0.5197], ["O", 0.8525, 0.349, 0.7691], ["Ta", 0.5428, 0.9243, 0.5627], ["O", 0.3625, 0.4563, 0.7336], ["O", 0.3423, 0.7654, 0.4731], ["O", 0.3381, 0.4553, 0.966], ["O", 0.5528, 0.4043, 0.6969], ["Ta", 0.5676, 0.2399, 0.6766], ["O", 0.5089, 0.918, 0.4967], ["O", 0.8385, 0.6317, 0.7369], ["O", 0.9359, 0.0384, 0.5365], ["O", 0.9009, 0.1044, 0.7276], ["Mg", 0.1101, 0.3583, 0.7817], ["Mg", 0.2948, 0.8599, 0.5186], ["O", 0.0161, 0.6823, 0.6829], ["Mg", 0.2909, 0.1774, 0.7027], ["O", 0.7556, 0.6856, 0.6525], ["Mg", 0.7899, 0.4587, 0.7291], ["Mg", 0.4205, 0.4233, 0.5202], ["O", 0.0199, 0.975, 0.7975], ["O", 0.6641, 0.1572, 0.9871]]}, "structure_after_r2scan": {"lattice_angstrom": [[11.361, 0.0, 0.0], [0.0, 11.361, 0.0], [0.0, 0.0, 32.512]], "sites_fractional": [["Ge", 0.9745, 0.9744, 0.4274], ["Ge", 0.2741, 0.2641, 0.4445], ["Ge", 0.0134, 0.5309, 0.4409], ["Ge", 0.2356, 0.7124, 0.4405], ["Ge", 0.5111, 0.0009, 0.448], ["Ge", 0.7176, 0.2167, 0.4336], ["Ge", 0.4813, 0.4758, 0.4353], ["Ge", 0.7656, 0.7775, 0.4322], ["Ge", 0.125, 0.3751, 0.4015], ["Ge", 0.3698, 0.1145, 0.4005], ["Ge", 0.1299, 0.8595, 0.3953], ["Ge", 0.3641, 0.6086, 0.3923], ["Ge", 0.6228, 0.3695, 0.3924], ["Ge", 0.8628, 0.1176, 0.3896], ["Ge", 0.615, 0.8794, 0.3939], ["Ge", 0.88, 0.6294, 0.3925], ["Ge", 0.0001, 0.2515, 0.3523], ["Ge", 0.2478, 0.9961, 0.3519], ["Ge", 0.0022, 0.7499, 0.3481], ["Ge", 0.24, 0.4897, 0.349], ["Ge", 0.4931, 0.2431, 0.3511], ["Ge", 0.741, 0.995, 0.347], ["Ge", 0.4934, 0.7439, 0.3511], ["Ge", 0.7503, 0.4995, 0.3503], ["Ge", 0.125, 0.125, 0.3058], ["Ge", 0.375, 0.375, 0.3058], ["Ge", 0.125, 0.625, 0.3058], ["Ge", 0.375, 0.875, 0.3058], ["Ge", 0.625, 0.125, 0.3058], ["Ge", 0.875, 0.375, 0.3058], ["Ge", 0.625, 0.625, 0.3058], ["Ge", 0.875, 0.875, 0.3058], ["Ge", 0.0, 0.0, 0.2621], ["Ge", 0.25, 0.25, 0.2621], ["Ge", 0.0, 0.5, 0.2621], ["Ge", 0.25, 0.75, 0.2621], ["Ge", 0.5, 0.0, 0.2621], ["Ge", 0.75, 0.25, 0.2621], ["Ge", 0.5, 0.5, 0.2621], ["Ge", 0.75, 0.75, 0.2621], ["Ge", 0.125, 0.375, 0.2184], ["Ge", 0.375, 0.125, 0.2184], ["Ge", 0.125, 0.875, 0.2184], ["Ge", 0.375, 0.625, 0.2184], ["Ge", 0.625, 0.375, 0.2184], ["Ge", 0.875, 0.125, 0.2184], ["Ge", 0.625, 0.875, 0.2184], ["Ge", 0.875, 0.625, 0.2184], ["Ge", 0.0, 0.25, 0.1747], ["Ge", 0.25, 0.0, 0.1747], ["Ge", 0.0, 0.75, 0.1747], ["Ge", 0.25, 0.5, 0.1747], ["Ge", 0.5, 0.25, 0.1747], ["Ge", 0.75, 0.0, 0.1747], ["Ge", 0.5, 0.75, 0.1747], ["Ge", 0.75, 0.5, 0.1747], ["Ge", 0.125, 0.125, 0.131], ["Ge", 0.375, 0.375, 0.131], ["Ge", 0.125, 0.625, 0.131], ["Ge", 0.375, 0.875, 0.131], ["Ge", 0.625, 0.125, 0.131], ["Ge", 0.875, 0.375, 0.131], ["Ge", 0.625, 0.625, 0.131], ["Ge", 0.875, 0.875, 0.131], ["Ge", 0.002, 0.9994, 0.0874], ["Ge", 0.2507, 0.2518, 0.0839], ["Ge", 0.9996, 0.503, 0.0885], ["Ge", 0.256, 0.7469, 0.0889], ["Ge", 0.501, 0.0012, 0.0839], ["Ge", 0.7561, 0.2461, 0.087], ["Ge", 0.4983, 0.5051, 0.0877], ["Ge", 0.7496, 0.7506, 0.0828], ["Ge", 0.1382, 0.4023, 0.0441], ["Ge", 0.376, 0.1246, 0.036], ["Ge", 0.1272, 0.8693, 0.0471], ["Ge", 0.4055, 0.6567, 0.0447], ["Ge", 0.6294, 0.3793, 0.0473], ["Ge", 0.897, 0.1347, 0.0418], ["Ge", 0.6347, 0.889, 0.0358], ["Ge", 0.8782, 0.6161, 0.0397], ["Ge", 0.0076, 0.2864, 0.001], ["Ge", 0.2592, 0.9659, 0.998], ["Ge", 0.0292, 0.7274, 0.0012], ["Ge", 0.2651, 0.5484, 0.0042], ["Ge", 0.5287, 0.2491, 0.9997], ["Ge", 0.7561, 0.0446, 0.9943], ["Ge", 0.4981, 0.8045, 0.9834], ["Ge", 0.7726, 0.4632, 0.9984], ["O", 0.8732, 0.1441, 0.634], ["O", 0.5565, 0.8865, 0.9395], ["Ta", 0.0715, 0.1063, 0.5168], ["Mg", 0.0271, 0.678, 0.7408], ["Mg", 0.5862, 0.6884, 0.613], ["Ta", 0.7972, 0.7742, 0.7028], ["O", 0.1621, 0.7529, 0.5515], ["O", 0.7619, 0.5072, 0.8279], ["O", 0.8664, 0.8865, 0.4577], ["O", 0.2473, 0.4482, 0.4962], ["Mg", 0.5174, 0.7193, 0.4944], ["Mg", 0.0852, 0.5646, 0.8615], ["O", 0.1096, 0.6413, 0.464], ["Mg", 0.6318, 0.2035, 0.5203], ["O", 0.3557, 0.9011, 0.5822], ["O", 0.7231, 0.2711, 0.6963], ["Ta", 0.8534, 0.3629, 0.8272], ["O", 0.5412, 0.3328, 0.544], ["O", 0.6515, 0.8123, 0.726], ["Ta", 0.5786, 0.7399, 0.8999], ["Mg", 0.8358, 0.6666, 0.8154], ["O", 0.311, 0.3398, 0.5659], ["O", 0.005, 0.6481, 0.6073], ["Mg", 0.6409, 0.1574, 0.825], ["Mg", 0.7794, 0.5251, 0.8955], ["Mg", 0.8515, 0.3176, 0.6559], ["O", 0.6947, 0.989, 0.8436], ["O", 0.6833, 0.7543, 0.8085], ["Mg", 0.5897, 0.4646, 0.8369], ["O", 0.9687, 0.9072, 0.8674], ["O", 0.0349, 0.3061, 0.6476], ["O", 0.9215, 0.5024, 0.4828], ["Mg", 0.1473, 0.1218, 0.9243], ["O", 0.5021, 0.5462, 0.483], ["Mg", 0.5157, 0.4913, 0.9387], ["O", 0.3831, 0.8998, 0.692], ["Mg", 0.6757, 0.9823, 0.905], ["O", 0.6018, 0.5778, 0.8855], ["O", 0.0809, 0.4855, 0.5538], ["O", 0.0818, 0.9336, 0.7202], ["O", 0.462, 0.2542, 0.7372], ["O", 0.6223, 0.3259, 0.7928], ["O", 0.568, 0.5246, 0.5984], ["Mg", 0.2463, 0.9115, 0.7389], ["Mg", 0.5859, 0.6888, 0.7632], ["O", 0.4463, 0.4819, 0.8001], ["O", 0.1608, 0.1035, 0.6634], ["O", 0.1791, 0.9852, 0.5296], ["O", 0.015, 0.4019, 0.8296], ["Ta", 0.2896, 0.6157, 0.7628], ["Mg", 0.7461, 0.2354, 0.9291], ["Mg", 0.8125, 0.0984, 0.5778], ["O", 0.5461, 0.8756, 0.6225], ["O", 0.3078, 0.2052, 0.9124], ["O", 0.7314, 0.8015, 0.8988], ["Ta", 0.4606, 0.2299, 0.8908], ["Mg", 0.3909, 0.5142, 0.6667], ["O", 0.6001, 0.2759, 0.6204], ["O", 0.098, 0.5184, 0.7392], ["Mg", 0.1256, 0.6707, 0.653], ["O", 0.3221, 0.0691, 0.7439], ["O", 0.1661, 0.3052, 0.7209], ["O", 0.3444, 0.8418, 0.9796], ["O", 0.2133, 0.5587, 0.8106], ["O", 0.2444, 0.3022, 0.8108], ["O", 0.6339, 0.5301, 0.7455], ["Mg", 0.3183, 0.4401, 0.8407], ["Ta", 0.6692, 0.4056, 0.5811], ["O", 0.6839, 0.0769, 0.767], ["Mg", 0.1691, 0.904, 0.5852], ["O", 0.8727, 0.3491, 0.9782], ["O", 0.7944, 0.3513, 0.8854], ["O", 0.4219, 0.6779, 0.6453], ["O", 0.1491, 0.75, 0.8757], ["Ta", 0.9543, 0.9958, 0.7483], ["O", 0.4679, 0.7976, 0.8654], ["O", 0.2286, 0.2124, 0.494], ["Ta", 0.3767, 0.8345, 0.6405], ["O", 0.7631, 0.2505, 0.5586], ["O", 0.5901, 0.0848, 0.6851], ["Mg", 0.903, 0.781, 0.903], ["Mg", 0.9389, 0.0745, 0.849], ["O", 0.1092, 0.256, 0.9613], ["Mg", 0.8437, 0.8871, 0.5216], ["O", 0.2315, 0.8801, 0.8045], ["Mg", 0.2362, 0.3615, 0.9358], ["O", 0.5092, 0.6725, 0.9518], ["O", 0.7519, 0.4817, 0.5382], ["O", 0.7163, 0.9534, 0.5586], ["O", 0.0105, 0.7296, 0.8009], ["Mg", 0.0278, 0.8908, 0.6646], ["O", 0.8383, 0.887, 0.7661], ["O", 0.8238, 0.1958, 0.8233], ["O", 0.9246, 0.4684, 0.6869], ["O", 0.0516, 0.0706, 0.4603], ["O", 0.9965, 0.7894, 0.9534], ["Ta", 0.5171, 0.4107, 0.7524], ["O", 0.2045, 0.8177, 0.6392], ["O", 0.5096, 0.3112, 0.95], ["Mg", 0.795, 0.6073, 0.5043], ["Ta", 0.1756, 0.3558, 0.5338], ["O", 0.1829, 0.974, 0.9506], ["O", 0.1587, 0.6496, 0.9793], ["O", 0.904, 0.7233, 0.5312], ["O", 0.0579, 0.1574, 0.8773], ["Ta", 0.051, 0.142, 0.6257], ["O", 0.7983, 0.051, 0.9418], ["O", 0.2044, 0.7262, 0.7325], ["O", 0.8576, 0.9297, 0.6881], ["Mg", 0.1686, 0.7996, 0.9341], ["O", 0.6951, 0.7245, 0.477], ["Mg", 0.7695, 0.0887, 0.6837], ["O", 0.1193, 0.1817, 0.5743], ["Ta", 0.0415, 0.6484, 0.552], ["O", 0.615, 0.115, 0.462], ["Mg", 0.4868, 0.0091, 0.727], ["O", 0.1922, 0.4367, 0.885], ["O", 0.2003, 0.5135, 0.6596], ["O", 0.4115, 0.3419, 0.4558], ["O", 0.5123, 0.9277, 0.7821], ["O", 0.394, 0.2194, 0.6524], ["O", 0.6132, 0.1571, 0.8964], ["O", 0.4164, 0.7105, 0.7767], ["O", 0.0297, 0.9757, 0.612], ["O", 0.916, 0.6259, 0.8756], ["O", 0.4565, 0.1671, 0.8372], ["O", 0.7564, 0.2787, 0.4792], ["Mg", 0.4439, 0.236, 0.5881], ["Ta", 0.0872, 0.8426, 0.832], ["Mg", 0.1313, 0.2929, 0.8568], ["Mg", 0.8635, 0.3531, 0.517], ["O", 0.7943, 0.4384, 0.6193], ["Mg", 0.3532, 0.1853, 0.7869], ["O", 0.4645, 0.3891, 0.8763], ["O", 0.7023, 0.502, 0.9528], ["O", 0.5484, 0.7628, 0.5516], ["Mg", 0.872, 0.5795, 0.6409], ["Mg", 0.3973, 0.8445, 0.8151], ["O", 0.5172, 0.0919, 0.5601], ["Ta", 0.6764, 0.9204, 0.7918], ["Mg", 0.7666, 0.2282, 0.7549], ["Ta", 0.0921, 0.4195, 0.689], ["O", 0.0233, 0.2771, 0.5139], ["O", 0.8586, 0.3702, 0.7682], ["Ta", 0.5511, 0.929, 0.5663], ["O", 0.3613, 0.5055, 0.7279], ["O", 0.3348, 0.7582, 0.4785], ["O", 0.337, 0.4739, 0.964], ["O", 0.5226, 0.4146, 0.6883], ["Ta", 0.5489, 0.2468, 0.6743], ["O", 0.486, 0.9268, 0.4966], ["O", 0.8449, 0.6574, 0.7436], ["O", 0.9295, 0.0388, 0.534], ["O", 0.9006, 0.1367, 0.7282], ["Mg", 0.1289, 0.3898, 0.7784], ["Mg", 0.3115, 0.8771, 0.5207], ["O", 0.9815, 0.7284, 0.6834], ["Mg", 0.2791, 0.1781, 0.6984], ["O", 0.7434, 0.6943, 0.6554], ["Mg", 0.8015, 0.4908, 0.732], ["Mg", 0.4184, 0.4224, 0.5179], ["O", 0.0256, 0.0071, 0.8], ["O", 0.6607, 0.1714, 0.9855]]}, "definitions": "The barrier for holes is the channel's valence edge less the insulator's, and that for electrons is the insulator's conduction edge less the channel's. By our own rule, the glass's valence edge passes over one filled level for every 20 anions, which in oxides usually puts it 0.2 to 0.7 eV under the highest, and with nitrogen can put it further. Its conduction edge passes over up to as many empty levels that are spread over fewer than ten atoms.", "run_times": ["r²SCAN and HSE06 on the channel's crystal in our DFT code (8 atoms): 44 s on 16 vCPUs (Intel Xeon).", "melt, quench and vibrations of the glass with PET-MAD, 6 runs (115 atoms): 2,219 to 2,625 s each on 4 vCPUs (AMD EPYC).", "r²SCAN relaxation of the glass in our DFT code, 6 runs (115 atoms): 159 to 523 s each on 16 vCPUs (AMD EPYC).", "levels of the glass in our DFT code, once with HSE06 and twice with dielectric-dependent PBE0, 6 runs (115 atoms): 299 to 588 s each on 16 vCPUs (AMD EPYC).", "melt and quench of the insulator on the channel with PET-MAD, 10 runs (251 atoms): 782 to 1,534 s each on 16 vCPUs (AMD EPYC, Intel Xeon).", "r²SCAN relaxation of the stack in our DFT code, 10 runs (251 atoms): 276 to 658 s each on 16 vCPUs (AMD EPYC, Intel Xeon)."]}